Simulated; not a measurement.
{"material": "NbB on Si(111)", "family": "metallic compounds on silicon and germanium", "design": {"semiconductor": "Si", "face": "(111)", "contact": "NbB"}, "name": "NbB on Si(111)", "semiconductor": "Si", "semiconductor_face": "(111)", "contact": "NbB", "contact_structure": "relaxed from COD 1511254", "contact_space_group": "Cmcm", "spin": "none, so any magnetic order is left out", "terminating_element": null, "segregated_element": null, "method": "Periodic cells of alternating semiconductor and contact, each with two interfaces and its own orientation of the contact, which takes the strain. The learned potential PET-MAD chose each cell's endings and arrangement. Our DFT code then relaxed all but the semiconductor's middle in r²SCAN (PAW, 480 eV). A barrier joins r²SCAN's Fermi level to the bulk's HSE06 band edges through the electrostatic potential in that middle, with spin–orbit coupling in the valence edge. It and the interface energy are means of the cell's two interfaces. The interface energy is against the bulk semiconductor and the strained contact, whose strain energy is the learned potential's, at the chemical potentials given, and against the pure element for any added atoms. A relaxation has settled once its forces are under 0.12 eV/Å and the next step promises under 0.03 eV, or once they are under 0.35 eV/Å and two steps have gained under 0.03 eV.", "check_against_measurements": {"summary": "This method failed its comparison with measurements on such contacts. Against published barriers of 12 compound contacts on Si and Ge, half of them sputtered nitrides and most with one reading, it was 0.30 eV off (root mean square). The difference between two contacts was 0.36 eV off, which is worse than the 0.26 eV of predicting none, and had the right sign in only 7 of 18 pairs that differ by 0.2 eV or more. Three of the nitrides, including the worst miss, had an amorphous layer at the interface, which the calculation lacks, but it fails without them too. SiGe and interface energies are unchecked. So these values are this method's, and aren't known to be a real contact's.", "properties": {}}, "notes": ["every interface is clean and at 0 K; the search lets the outer 3 to 4 Å of each crystal mix, which for a reactive metal can take up most or all of the contact, as that may be only 11 Å thick", "the search is short and can miss the lowest arrangement, and the barriers have no image lowering or band bending", "the k-mesh is shifted to leave out the zone's centre, so states at a band's very edge aren't sampled; a negative barrier means that the Fermi level lies in the band, and its size is rough", "VASP supplied the band edges' small steps from the k-mesh to the true extrema, and the spin–orbit shift"], "electron_barrier_eV": 0.39, "hole_barrier_eV": 0.73, "hse06_band_gap_eV": 1.12, "interface_energy_J_per_m2": 1.14, "values_are": "means over the cells", "cells_without_a_result": 0, "barrier_standard_error_eV": 0.1, "barrier_standard_error_is": "from the 0.14 eV by which such a contact's cells usually scatter", "chemical_potentials_against_the_elements_eV": {"Si": 0.0, "Nb": -0.85, "B": -0.85}, "cells": [{"contact_face": "(010)", "contact_strains_percent": [1.2, 1.0], "area_angstrom2": 64.1, "formula": "B36Nb38Si70", "electron_barrier_eV": 0.41, "hole_barrier_eV": 0.7, "interface_energy_J_per_m2": 1.31, "k_mesh": [4, 4, 1], "largest_force_eV_per_angstrom": 0.074, "relaxation_settled": true, "thickest_mixed_layer_angstrom": 0.3, "contact_atoms": 74, "contact_atoms_over_3.6_angstrom_from_the_semiconductors": 38, "structure_from_the_learned_potential": {"lattice_angstrom": [[0.0, 6.662, 0.0], [-9.616, -3.331, 0.0], [-4.814, -3.53, 35.275]], "species": ["Nb", "Nb", "Nb", "Nb", "Nb", "Nb", "B", "B", "B", "B", "B", "B", "B", "B", "B", "B", "B", "B", "Nb", "Nb", "Nb", "Nb", "Nb", "Nb", "Si", "Si", "Si", "Si", "Si", "Nb", "Si", "Si", "Si", "Si", "Si", "Si", "Si", "Si", "Si", "Si", "Si", "Si", "Si", "Si", "Si", "Si", "Si", "Si", "Si", "Si", "Si", "Si", "Si", "Si", "Si", "Si", "Si", "Si", "Si", "Si", "Si", "Si", "Si", "Si", "Si", "Si", "Si", "Si", "Si", "Si", "Si", "Si", "Si", "Si", "Si", "Si", "Si", "Si", "Si", "Si", "Si", "Si", "Si", "Si", "Si", "Si", "Si", "Si", "Si", "Si", "Nb", "Si", "Si", "Si", "Si", "Si", "Nb", "Nb", "Nb", "Nb", "Nb", "Nb", "B", "B", "B", "B", "B", "B", "B", "B", "B", "B", "B", "B", "Nb", "Nb", "Nb", "Nb", "Nb", "Nb", "Nb", "Nb", "Nb", "Nb", "Nb", "Nb", "B", "B", "B", "B", "B", "B", "B", "B", "B", "B", "B", "B", "Nb", "Nb", "Nb", "Nb", "Nb", "Nb"], "cartesian_positions_angstrom": [[-1.922, 5.104, -14.553], [-1.922, 1.767, -14.552], [-5.139, -1.561, -14.542], [-8.321, 1.77, -14.542], [-8.321, -1.561, -14.541], [-5.14, 1.77, -14.541], [-0.314, 3.434, -13.83], [-3.532, 3.434, -13.83], [-0.32, 0.104, -13.796], [-3.525, 0.104, -13.796], [-6.72, 0.102, -13.762], [-6.742, 3.433, -13.761], [-1.923, 3.435, -12.874], [-8.322, 0.105, -12.848], [-5.14, 3.436, -12.846], [-5.109, 0.102, -12.83], [-8.351, 3.434, -12.83], [-1.922, 0.103, -12.786], [-0.33, 5.057, -12.036], [-3.513, 5.057, -12.034], [-0.326, 1.811, -12.022], [-3.516, 1.81, -12.022], [-6.73, -1.566, -11.948], [-6.73, 1.765, -11.948], [-5.145, 3.43, -10.614], [-8.307, 0.1, -10.614], [-4.884, 0.098, -10.595], [-8.566, 3.431, -10.599], [-1.919, 3.444, -10.544], [-1.918, 0.164, -10.274], [-3.884, -0.002, -8.277], [-9.569, 3.329, -8.28], [-5.694, 3.364, -8.275], [-7.762, 0.032, -8.273], [-1.921, 3.4, -8.191], [-5.796, 1.142, -7.495], [-7.66, -2.19, -7.494], [-1.919, 1.158, -7.492], [-3.841, 4.477, -7.421], [-0.0, 4.476, -7.422], [-7.693, -2.221, -5.104], [-3.846, 4.442, -5.104], [-5.77, 1.11, -5.104], [0.0, 4.442, -5.104], [-1.923, 1.11, -5.104], [-5.77, -1.11, -4.318], [-1.923, 5.552, -4.318], [-3.846, 2.221, -4.318], [-7.693, 2.221, -4.318], [0.0, 2.221, -4.318], [-5.77, -1.11, -1.963], [-1.923, 5.552, -1.963], [-3.846, 2.221, -1.963], [-7.693, 2.221, -1.963], [0.0, 2.221, -1.963], [-3.846, 0.0, -1.178], [0.0, 6.662, -1.178], [-1.923, 3.331, -1.178], [-5.77, 3.331, -1.178], [-7.693, 0.0, -1.178], [-3.846, 0.0, 1.178], [0.0, 6.662, 1.178], [-1.923, 3.331, 1.178], [-5.77, 3.331, 1.178], [-7.693, 0.0, 1.178], [-1.923, 1.11, 1.963], [-7.693, -2.221, 1.963], [0.0, 4.442, 1.963], [-3.846, 4.442, 1.963], [-5.77, 1.11, 1.963], [-1.923, 1.11, 4.318], [-7.693, -2.221, 4.318], [0.0, 4.442, 4.318], [-3.846, 4.442, 4.318], [-5.77, 1.11, 4.318], [0.0, 2.221, 5.104], [-5.77, -1.11, 5.104], [-7.693, 2.221, 5.104], [-1.923, 5.552, 5.104], [-3.846, 2.221, 5.104], [-3.85, 2.186, 7.421], [-0.012, 2.186, 7.422], [-1.933, 5.504, 7.493], [-5.81, -1.143, 7.496], [-7.668, 2.189, 7.496], [-1.932, 3.264, 8.193], [-5.704, 3.298, 8.273], [-9.583, 3.331, 8.274], [-7.774, -0.032, 8.271], [-3.898, 0.001, 8.272], [-1.926, -0.164, 10.276], [-1.929, 3.226, 10.545], [-8.583, 3.241, 10.594], [-4.892, -0.094, 10.595], [-5.153, 3.236, 10.615], [-8.319, -0.097, 10.616], [-6.739, 1.572, 11.944], [-6.738, -1.759, 11.945], [-3.524, 4.857, 12.021], [-0.334, 4.857, 12.022], [-3.521, 1.609, 12.033], [-0.34, 1.61, 12.036], [-1.931, -0.099, 12.787], [-8.36, 3.235, 12.829], [-5.118, -0.096, 12.83], [-5.147, 3.234, 12.846], [-8.33, -0.098, 12.846], [-1.932, 3.234, 12.875], [-6.75, 3.235, 13.761], [-6.728, -0.096, 13.762], [-3.534, -0.099, 13.795], [-0.328, 6.564, 13.796], [-3.54, 3.234, 13.83], [-0.322, 3.235, 13.832], [-5.146, 1.569, 14.541], [-8.328, -1.762, 14.542], [-8.328, 1.569, 14.541], [-5.146, 4.9, 14.542], [-1.929, 1.565, 14.554], [-1.929, 4.902, 14.554], [-3.534, -0.095, 16.377], [-3.534, 3.236, 16.384], [-6.736, -0.095, 16.376], [-6.739, 3.236, 16.376], [-0.325, 3.236, 16.385], [-0.325, 6.567, 16.377], [-5.135, 4.9, 17.122], [-5.135, 1.57, 17.122], [-8.34, -1.762, 17.123], [-8.34, 1.57, 17.122], [-1.93, 1.57, 17.129], [-1.93, 4.9, 17.128], [-3.531, 4.902, 18.153], [-3.532, 1.57, 18.153], [-6.737, -1.761, 18.147], [-6.737, 1.571, 18.147], [-0.327, 1.57, 18.154], [-0.327, 4.902, 18.153], [-5.132, 3.236, 18.898], [-5.131, -0.095, 18.89], [-8.34, 3.236, 18.898], [-8.34, -0.096, 18.89], [-1.927, -0.096, 18.899], [-1.929, 3.236, 18.899]]}, "structure_relaxed_in_r2scan": {"lattice_angstrom": [[0.0, 6.662, 0.0], [-9.616, -3.331, 0.0], [-4.817, -3.486, 35.27]], "species": ["Nb", "Nb", "Nb", "Nb", "Nb", "Nb", "B", "B", "B", "B", "B", "B", "B", "B", "B", "B", "B", "B", "Nb", "Nb", "Nb", "Nb", "Nb", "Nb", "Si", "Si", "Si", "Si", "Si", "Nb", "Si", "Si", "Si", "Si", "Si", "Si", "Si", "Si", "Si", "Si", "Si", "Si", "Si", "Si", "Si", "Si", "Si", "Si", "Si", "Si", "Si", "Si", "Si", "Si", "Si", "Si", "Si", "Si", "Si", "Si", "Si", "Si", "Si", "Si", "Si", "Si", "Si", "Si", "Si", "Si", "Si", "Si", "Si", "Si", "Si", "Si", "Si", "Si", "Si", "Si", "Si", "Si", "Si", "Si", "Si", "Si", "Si", "Si", "Si", "Si", "Nb", "Si", "Si", "Si", "Si", "Si", "Nb", "Nb", "Nb", "Nb", "Nb", "Nb", "B", "B", "B", "B", "B", "B", "B", "B", "B", "B", "B", "B", "Nb", "Nb", "Nb", "Nb", "Nb", "Nb", "Nb", "Nb", "Nb", "Nb", "Nb", "Nb", "B", "B", "B", "B", "B", "B", "B", "B", "B", "B", "B", "B", "Nb", "Nb", "Nb", "Nb", "Nb", "Nb"], "cartesian_positions_angstrom": [[-1.921, 5.075, -14.563], [-1.92, 1.732, -14.558], [-5.137, -1.597, -14.53], [-8.321, 1.729, -14.53], [-8.323, -1.59, -14.53], [-5.137, 1.747, -14.531], [-0.318, 3.407, -13.842], [-3.523, 3.404, -13.843], [-0.317, 0.074, -13.808], [-3.527, 0.074, -13.809], [-6.717, 0.071, -13.739], [-6.742, 3.404, -13.74], [-1.92, 3.404, -12.89], [-8.326, 0.073, -12.842], [-5.134, 3.405, -12.842], [-5.107, 0.073, -12.823], [-8.351, 3.405, -12.823], [-1.922, 0.072, -12.806], [-0.345, 5.026, -12.045], [-3.497, 5.028, -12.046], [-0.34, 1.78, -12.036], [-3.5, 1.776, -12.039], [-6.732, -1.598, -11.927], [-6.732, 1.738, -11.931], [-5.102, 3.402, -10.609], [-8.361, 0.067, -10.608], [-4.818, 0.059, -10.565], [-8.636, 3.393, -10.565], [-1.923, 3.4, -10.544], [-1.921, 0.156, -10.282], [-3.907, 0.02, -8.284], [-9.553, 3.347, -8.284], [-5.682, 3.382, -8.293], [-7.777, 0.049, -8.294], [-1.922, 3.394, -8.204], [-5.805, 1.158, -7.495], [-7.653, -2.174, -7.495], [-1.919, 1.162, -7.494], [-3.832, 4.486, -7.42], [-0.01, 4.484, -7.42], [-7.693, -2.221, -5.104], [-3.846, 4.442, -5.104], [-5.77, 1.11, -5.104], [0.0, 4.442, -5.104], [-1.923, 1.11, -5.104], [-5.77, -1.11, -4.318], [-1.923, 5.552, -4.318], [-3.846, 2.221, -4.318], [-7.693, 2.221, -4.318], [0.0, 2.221, -4.318], [-5.77, -1.11, -1.963], [-1.923, 5.552, -1.963], [-3.846, 2.221, -1.963], [-7.693, 2.221, -1.963], [0.0, 2.221, -1.963], [-3.846, 0.0, -1.178], [0.0, 6.662, -1.178], [-1.923, 3.331, -1.178], [-5.77, 3.331, -1.178], [-7.693, 0.0, -1.178], [-3.846, 0.0, 1.178], [0.0, 6.662, 1.178], [-1.923, 3.331, 1.178], [-5.77, 3.331, 1.178], [-7.693, 0.0, 1.178], [-1.923, 1.11, 1.963], [-7.693, -2.221, 1.963], [0.0, 4.442, 1.963], [-3.846, 4.442, 1.963], [-5.77, 1.11, 1.963], [-1.923, 1.11, 4.318], [-7.693, -2.221, 4.318], [0.0, 4.442, 4.318], [-3.846, 4.442, 4.318], [-5.77, 1.11, 4.318], [0.0, 2.221, 5.104], [-5.77, -1.11, 5.104], [-7.693, 2.221, 5.104], [-1.923, 5.552, 5.104], [-3.846, 2.221, 5.104], [-3.838, 2.177, 7.42], [-0.016, 2.175, 7.42], [-1.93, 5.498, 7.493], [-5.812, -1.16, 7.495], [-7.661, 2.172, 7.495], [-1.927, 3.267, 8.204], [-5.688, 3.28, 8.294], [-9.558, 3.31, 8.284], [-7.782, -0.052, 8.293], [-3.912, -0.018, 8.284], [-1.93, -0.163, 10.283], [-1.928, 3.26, 10.544], [-8.649, 3.269, 10.565], [-4.83, -0.065, 10.565], [-5.106, 3.261, 10.608], [-8.365, -0.074, 10.609], [-6.736, 1.59, 11.931], [-6.735, -1.737, 11.926], [-3.511, 4.88, 12.036], [-0.351, 4.882, 12.039], [-3.506, 1.633, 12.044], [-0.354, 1.631, 12.045], [-1.93, -0.075, 12.806], [-8.36, 3.254, 12.823], [-5.117, -0.078, 12.823], [-5.142, 3.254, 12.842], [-8.333, -0.078, 12.842], [-1.931, 3.255, 12.89], [-6.751, 3.256, 13.739], [-6.725, -0.076, 13.739], [-3.534, -0.077, 13.808], [-0.325, 6.585, 13.809], [-3.534, 3.251, 13.842], [-0.328, 3.254, 13.843], [-5.147, 1.598, 14.53], [-8.33, -1.738, 14.53], [-8.33, 1.58, 14.531], [-5.145, 4.917, 14.53], [-1.931, 1.583, 14.563], [-1.931, 4.926, 14.558], [-3.532, -0.082, 16.383], [-3.537, 3.248, 16.388], [-6.735, -0.081, 16.373], [-6.739, 3.249, 16.372], [-0.323, 3.253, 16.387], [-0.328, 6.584, 16.383], [-5.136, 4.912, 17.117], [-5.135, 1.584, 17.115], [-8.341, -1.745, 17.116], [-8.339, 1.588, 17.115], [-1.93, 1.585, 17.134], [-1.93, 4.917, 17.133], [-3.533, 4.92, 18.153], [-3.533, 1.586, 18.154], [-6.739, -1.747, 18.136], [-6.738, 1.585, 18.135], [-0.329, 1.582, 18.154], [-0.327, 4.915, 18.154], [-5.136, 3.252, 18.887], [-5.132, -0.078, 18.882], [-8.341, 3.249, 18.886], [-8.346, -0.082, 18.882], [-1.929, -0.079, 18.898], [-1.933, 3.251, 18.897]]}}, {"contact_face": "(110)", "contact_strains_percent": [5.2, 2.9], "area_angstrom2": 64.1, "formula": "B32Nb41Si76", "electron_barrier_eV": 0.37, "hole_barrier_eV": 0.75, "interface_energy_J_per_m2": 0.96, "rough_electron_barriers_at_the_semiconductors_upper_and_lower_faces_from_the_field_in_its_middle_eV": [0.19, 0.56], "depth_of_the_deepest_atom_whose_bonding_differs_from_the_bulks_angstrom": 3.9, "k_mesh": [4, 4, 1], "largest_force_eV_per_angstrom": 0.089, "relaxation_settled": true, "thickest_mixed_layer_angstrom": 1.3, "contact_atoms": 73, "contact_atoms_over_3.6_angstrom_from_the_semiconductors": 52, "structure_from_the_learned_potential": {"lattice_angstrom": [[0.0, 6.662, 0.0], [-9.616, -3.331, 0.0], [3.383, -1.799, 37.592]], "species": ["Nb", "Nb", "Nb", "Nb", "B", "B", "B", "B", "B", "B", "B", "B", "Nb", "Nb", "Nb", "Nb", "Nb", "Nb", "Nb", "Nb", "Si", "Si", "Si", "Si", "Si", "Si", "Si", "Si", "Si", "Si", "Si", "Si", "Si", "Si", "Si", "Si", "Si", "Si", "Si", "Si", "Si", "Si", "Si", "Si", "Si", "Si", "Si", "Si", "Si", "Si", "Si", "Si", "Si", "Si", "Si", "Si", "Si", "Si", "Si", "Si", "Si", "Si", "Si", "Si", "Si", "Si", "Si", "Si", "Si", "Si", "Si", "Si", "Si", "Si", "Si", "Si", "Si", "Si", "Si", "Si", "Si", "Si", "Si", "Si", "Si", "Si", "Si", "Si", "Nb", "Si", "Si", "Si", "Si", "Si", "Si", "Si", "Si", "Nb", "Nb", "Nb", "Nb", "Nb", "Nb", "Nb", "Nb", "B", "B", "B", "B", "B", "B", "B", "B", "Nb", "Nb", "Nb", "Nb", "Nb", "Nb", "Nb", "Nb", "B", "B", "B", "B", "B", "B", "B", "B", "Nb", "Nb", "Nb", "Nb", "Nb", "Nb", "Nb", "Nb", "B", "B", "B", "B", "B", "B", "B", "B", "Nb", "Nb", "Nb", "Nb"], "cartesian_positions_angstrom": [[-6.478, 1.714, -15.292], [-1.661, 5.039, -15.294], [-6.478, -1.629, -15.291], [-1.661, 1.709, -15.294], [-4.181, 1.706, -14.43], [-4.18, 5.038, -14.429], [-8.964, 1.713, -14.418], [-8.964, -1.632, -14.418], [-5.142, 3.373, -14.034], [-5.154, 0.042, -14.036], [-0.351, 0.042, -14.034], [-0.343, 3.373, -14.03], [-2.828, 0.043, -13.236], [-2.864, 3.374, -13.231], [-7.666, 0.041, -13.208], [-7.683, 3.372, -13.198], [-5.309, 1.706, -12.314], [-5.308, -1.62, -12.314], [-0.451, 5.042, -12.304], [-0.448, 1.707, -12.302], [-2.875, 5.038, -11.267], [-2.891, 1.718, -11.265], [-7.683, 1.433, -11.025], [-7.681, -1.32, -11.004], [-6.293, 3.374, -10.516], [-9.064, 3.373, -10.513], [-4.352, 0.038, -10.481], [-1.398, 3.37, -10.471], [-7.688, 0.0, -8.495], [-5.826, 3.334, -8.202], [-9.549, 3.336, -8.202], [-3.875, 0.01, -8.191], [-1.886, 3.339, -8.188], [-5.832, 1.097, -7.471], [-9.546, 1.1, -7.471], [-3.861, 4.43, -7.476], [-1.901, 1.096, -7.476], [-7.687, -2.141, -7.429], [-7.693, -2.221, -5.104], [-3.846, 4.442, -5.104], [-5.77, 1.11, -5.104], [0.0, 4.442, -5.104], [-1.923, 1.11, -5.104], [-5.77, -1.11, -4.318], [-1.923, 5.552, -4.318], [-3.846, 2.221, -4.318], [-7.693, 2.221, -4.318], [0.0, 2.221, -4.318], [-5.77, -1.11, -1.963], [-1.923, 5.552, -1.963], [-3.846, 2.221, -1.963], [-7.693, 2.221, -1.963], [0.0, 2.221, -1.963], [-3.846, 0.0, -1.178], [0.0, 6.662, -1.178], [-1.923, 3.331, -1.178], [-5.77, 3.331, -1.178], [-7.693, 0.0, -1.178], [-3.846, 0.0, 1.178], [0.0, 6.662, 1.178], [-1.923, 3.331, 1.178], [-5.77, 3.331, 1.178], [-7.693, 0.0, 1.178], [-1.923, 1.11, 1.963], [-7.693, -2.221, 1.963], [0.0, 4.442, 1.963], [-3.846, 4.442, 1.963], [-5.77, 1.11, 1.963], [-1.923, 1.11, 4.318], [-7.693, -2.221, 4.318], [0.0, 4.442, 4.318], [-3.846, 4.442, 4.318], [-5.77, 1.11, 4.318], [0.0, 2.221, 5.104], [-5.77, -1.11, 5.104], [-7.693, 2.221, 5.104], [-1.923, 5.552, 5.104], [-3.846, 2.221, 5.104], [-1.937, 5.424, 7.439], [-7.709, 2.163, 7.456], [-5.743, -1.124, 7.469], [-0.102, 2.216, 7.457], [-3.783, 2.191, 7.489], [-7.74, -0.083, 8.156], [-0.084, 6.645, 8.178], [-3.788, -0.04, 8.224], [-5.729, 3.316, 8.234], [-1.936, 3.295, 8.527], [-7.815, 3.054, 10.032], [-8.157, -0.009, 10.437], [-3.322, -0.078, 10.532], [-5.142, 3.243, 10.569], [-0.677, -0.084, 10.59], [-1.906, 1.9, 11.04], [-1.938, 4.594, 11.048], [-6.616, -1.702, 11.225], [-6.464, 1.428, 11.288], [-9.088, -1.76, 12.268], [-9.089, 1.598, 12.295], [-4.229, 4.916, 12.348], [-4.181, 1.563, 12.368], [-6.69, 3.225, 13.227], [-1.845, -0.089, 13.232], [-1.873, 3.246, 13.242], [-6.695, -0.117, 13.256], [-9.188, -0.098, 14.034], [-9.176, 3.245, 14.038], [-4.38, 3.243, 14.074], [-4.403, -0.097, 14.078], [-0.56, 1.569, 14.422], [-0.572, 4.916, 14.434], [-5.37, -1.77, 14.458], [-5.37, 1.568, 14.462], [-7.878, -1.762, 15.308], [-7.88, 1.573, 15.308], [-3.059, 4.91, 15.322], [-3.059, 1.568, 15.327], [-5.489, -0.095, 16.234], [-0.672, 3.239, 16.215], [-5.484, 3.236, 16.232], [-0.674, -0.09, 16.212], [-7.99, -0.095, 17.101], [-3.18, 3.238, 17.109], [-7.988, 3.235, 17.102], [-3.183, -0.094, 17.111], [-8.98, -1.757, 17.474], [-4.172, 1.571, 17.484], [-8.981, 1.574, 17.474], [-4.171, 4.905, 17.484], [-1.863, 1.573, 18.355], [-6.675, 1.573, 18.356], [-1.863, 4.904, 18.357], [-6.675, -1.759, 18.357], [-4.292, -0.092, 19.262], [-9.099, -0.092, 19.256], [-4.292, 3.239, 19.26], [-9.099, 3.239, 19.256], [-6.79, -0.094, 20.134], [-1.984, 3.237, 20.133], [-6.79, 3.237, 20.134], [-1.984, -0.093, 20.132], [-7.783, -1.757, 20.507], [-2.973, 1.574, 20.507], [-7.783, 1.574, 20.507], [-2.975, 4.904, 20.509], [-0.672, 1.574, 21.386], [-5.479, 1.574, 21.396], [-0.674, 4.905, 21.386], [-5.479, -1.758, 21.392]]}, "structure_relaxed_in_r2scan": {"lattice_angstrom": [[0.0, 6.662, 0.0], [-9.616, -3.331, 0.0], [3.365, -1.759, 37.546]], "species": ["Nb", "Nb", "Nb", "Nb", "B", "B", "B", "B", "B", "B", "B", "B", "Nb", "Nb", "Nb", "Nb", "Nb", "Nb", "Nb", "Nb", "Si", "Si", "Si", "Si", "Si", "Si", "Si", "Si", "Si", "Si", "Si", "Si", "Si", "Si", "Si", "Si", "Si", "Si", "Si", "Si", "Si", "Si", "Si", "Si", "Si", "Si", "Si", "Si", "Si", "Si", "Si", "Si", "Si", "Si", "Si", "Si", "Si", "Si", "Si", "Si", "Si", "Si", "Si", "Si", "Si", "Si", "Si", "Si", "Si", "Si", "Si", "Si", "Si", "Si", "Si", "Si", "Si", "Si", "Si", "Si", "Si", "Si", "Si", "Si", "Si", "Si", "Si", "Si", "Nb", "Si", "Si", "Si", "Si", "Si", "Si", "Si", "Si", "Nb", "Nb", "Nb", "Nb", "Nb", "Nb", "Nb", "Nb", "B", "B", "B", "B", "B", "B", "B", "B", "Nb", "Nb", "Nb", "Nb", "Nb", "Nb", "Nb", "Nb", "B", "B", "B", "B", "B", "B", "B", "B", "Nb", "Nb", "Nb", "Nb", "Nb", "Nb", "Nb", "Nb", "B", "B", "B", "B", "B", "B", "B", "B", "Nb", "Nb", "Nb", "Nb"], "cartesian_positions_angstrom": [[-6.475, 1.678, -15.283], [-1.655, 4.996, -15.29], [-6.471, -1.679, -15.282], [-1.655, 1.66, -15.289], [-4.19, 1.657, -14.422], [-4.191, 4.993, -14.422], [-8.97, 1.662, -14.41], [-8.97, -1.684, -14.41], [-5.142, 3.328, -14.023], [-5.149, -0.002, -14.032], [-0.347, -0.004, -14.025], [-0.333, 3.326, -14.022], [-2.82, -0.005, -13.216], [-2.868, 3.322, -13.219], [-7.66, -0.011, -13.209], [-7.674, 3.318, -13.18], [-5.314, 1.656, -12.299], [-5.306, -1.666, -12.298], [-0.454, 4.983, -12.291], [-0.457, 1.662, -12.291], [-2.899, 4.983, -11.241], [-2.904, 1.672, -11.236], [-7.702, 1.32, -10.968], [-7.712, -1.349, -10.98], [-6.295, 3.321, -10.509], [-9.088, 3.326, -10.51], [-4.337, -0.005, -10.455], [-1.42, 3.324, -10.456], [-7.694, 0.005, -8.548], [-5.846, 3.33, -8.189], [-9.549, 3.326, -8.193], [-3.885, 0.015, -8.167], [-1.89, 3.348, -8.169], [-5.85, 1.089, -7.467], [-9.539, 1.088, -7.467], [-3.871, 4.426, -7.475], [-1.903, 1.096, -7.476], [-7.697, -2.139, -7.429], [-7.693, -2.221, -5.104], [-3.846, 4.442, -5.104], [-5.77, 1.11, -5.104], [0.0, 4.442, -5.104], [-1.923, 1.11, -5.104], [-5.77, -1.11, -4.318], [-1.923, 5.552, -4.318], [-3.846, 2.221, -4.318], [-7.693, 2.221, -4.318], [0.0, 2.221, -4.318], [-5.77, -1.11, -1.963], [-1.923, 5.552, -1.963], [-3.846, 2.221, -1.963], [-7.693, 2.221, -1.963], [0.0, 2.221, -1.963], [-3.846, 0.0, -1.178], [0.0, 6.662, -1.178], [-1.923, 3.331, -1.178], [-5.77, 3.331, -1.178], [-7.693, 0.0, -1.178], [-3.846, 0.0, 1.178], [0.0, 6.662, 1.178], [-1.923, 3.331, 1.178], [-5.77, 3.331, 1.178], [-7.693, 0.0, 1.178], [-1.923, 1.11, 1.963], [-7.693, -2.221, 1.963], [0.0, 4.442, 1.963], [-3.846, 4.442, 1.963], [-5.77, 1.11, 1.963], [-1.923, 1.11, 4.318], [-7.693, -2.221, 4.318], [0.0, 4.442, 4.318], [-3.846, 4.442, 4.318], [-5.77, 1.11, 4.318], [0.0, 2.221, 5.104], [-5.77, -1.11, 5.104], [-7.693, 2.221, 5.104], [-1.923, 5.552, 5.104], [-3.846, 2.221, 5.104], [-1.933, 5.414, 7.436], [-7.678, 2.184, 7.444], [-5.727, -1.106, 7.474], [-0.083, 2.233, 7.462], [-3.745, 2.204, 7.489], [-7.719, -0.058, 8.168], [-0.103, 6.647, 8.176], [-3.766, -0.03, 8.225], [-5.688, 3.317, 8.214], [-1.914, 3.287, 8.585], [-7.8, 3.116, 9.996], [-8.159, -0.067, 10.458], [-3.309, -0.082, 10.541], [-5.136, 3.241, 10.55], [-0.672, -0.092, 10.578], [-1.864, 1.95, 11.008], [-1.885, 4.563, 11.03], [-6.549, -1.67, 11.213], [-6.467, 1.427, 11.247], [-9.084, -1.774, 12.26], [-9.078, 1.594, 12.282], [-4.203, 4.911, 12.352], [-4.176, 1.572, 12.357], [-6.675, 3.234, 13.208], [-1.848, -0.09, 13.222], [-1.864, 3.244, 13.247], [-6.673, -0.104, 13.262], [-9.19, -0.102, 14.036], [-9.176, 3.234, 14.052], [-4.373, 3.239, 14.071], [-4.388, -0.095, 14.067], [-0.542, 1.567, 14.422], [-0.543, 4.914, 14.427], [-5.345, -1.768, 14.454], [-5.342, 1.577, 14.453], [-7.871, -1.77, 15.294], [-7.874, 1.568, 15.294], [-3.055, 4.909, 15.326], [-3.052, 1.564, 15.322], [-5.466, -0.092, 16.216], [-0.66, 3.238, 16.203], [-5.469, 3.239, 16.22], [-0.664, -0.091, 16.209], [-7.99, -0.101, 17.085], [-3.177, 3.231, 17.092], [-7.988, 3.229, 17.088], [-3.176, -0.101, 17.097], [-8.976, -1.758, 17.463], [-4.169, 1.577, 17.471], [-8.976, 1.574, 17.462], [-4.169, 4.904, 17.473], [-1.868, 1.559, 18.339], [-6.675, 1.559, 18.335], [-1.87, 4.892, 18.343], [-6.672, -1.773, 18.337], [-4.289, -0.091, 19.235], [-9.098, -0.091, 19.227], [-4.286, 3.238, 19.238], [-9.099, 3.238, 19.232], [-6.798, -0.106, 20.1], [-1.989, 3.228, 20.106], [-6.798, 3.23, 20.099], [-1.992, -0.108, 20.109], [-7.786, -1.759, 20.479], [-2.985, 1.574, 20.485], [-7.788, 1.573, 20.479], [-2.98, 4.904, 20.484], [-0.695, 1.565, 21.361], [-5.496, 1.562, 21.365], [-0.697, 4.896, 21.357], [-5.499, -1.769, 21.37]]}}], "notes_on_the_results": {"notes": ["the chemical potentials given are in the middle of the range that the two crystals allow; the search could add or remove atoms at those, as if from a reservoir, and the interface energy includes what that gained; had the two crystals been their only source, with pure elements left over, the same cells would give about 1.7 J/m², or less if those elements reacted in turn"]}, "run_times": ["structure search with the learned potential PET-MAD, 4 runs (118 to 150 atoms): 604 to 1,232 s each on 16 vCPUs (AMD EPYC).", "r²SCAN relaxation in our DFT code, 2 runs (144 to 149 atoms): 85 to 115 s each on 16 vCPUs (AMD EPYC).", "r²SCAN single point in our DFT code (144 atoms): 264 s on 16 vCPUs (AMD EPYC).", "r²SCAN single point in our DFT code (149 atoms): 257 s on 16 vCPUs (Intel Xeon)."]}